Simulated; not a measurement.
{"formula": "ScMgRh4Al2", "space_group": "P4/mmm", "property": "plasma frequency and Fermi velocity", "method": {"name": "r²SCAN", "program": "The DFT code and BoltzTraP2 26.3.1", "known_error": "In our tests on 28 metals, its plasma frequencies missed the measured ones by 13% in the median and were mostly too high, most of all in the magnets Fe and FeSn, at 1.7 and 2.6 times the measured."}, "notes": ["BoltzTraP2 interpolated the bands from 180 irreducible k-points. The sums over the Fermi surface are at 300 K, without spin–orbit coupling. The plasma frequency is Drude's, unscreened. All electrons are taken to have one mean free path λ, which isn't calculated. Correlations that make electrons heavier are left out."], "values": {"plasma_frequency_eV": 4.29, "rms_fermi_velocity_1e5_m_per_s": 6.89, "resistivity_times_mean_free_path_1e-16_ohm_m2": 19.9, "lowest_plasma_frequency_eV": 4.19, "highest_plasma_frequency_eV": 4.5, "resistivity_times_mean_free_path_along_best_axis_1e-16_ohm_m2": 18.4, "resistivity_times_mean_free_path_along_worst_axis_1e-16_ohm_m2": 20.7}, "structure": {"cell": {"a": 4.322, "c": 6.117}, "sites": [["Sc", "1a", 0, 0, 0], ["Mg", "1d", 0.5, 0.5, 0.5], ["Rh", "4i", 0, 0.5, 0.2537], ["Al", "1b", 0, 0, 0.5], ["Al", "1c", 0.5, 0.5, 0]], "relaxed_in": "r²SCAN", "starting_structure": "a calculated one from the Open Quantum Materials Database"}, "ground_state": {"method": "r²SCAN", "program": "dft", "energy_above_hull_meV_per_atom": 0, "magnetic_order": "none"}, "notes_on_the_results": {"notes": ["The plasma frequency is 4.19 eV in the ab plane and 4.50 along c, with a root mean square of 4.29. On their own k-mesh, these sums have 0.21 states per eV and atom at the Fermi level.", "The resistivity times λ is 20.7 × 10⁻¹⁶ Ω m² in the ab plane and 18.4 along c, with a harmonic mean of 19.9."]}, "run_times": {"this_property": ["r²SCAN single point with band energies, 2 runs (8 atoms, 392 k-points): 13 s (bands at 75 k-points) and 14 s (bands at 180 k-points) on 4 vCPUs (AMD EPYC).", "r²SCAN single point with band energies (8 atoms, 392 k-points, bands at 320 k-points): 11 s on 16 vCPUs (AMD EPYC).", "BoltzTraP2, band interpolation and Boltzmann transport, 2 runs (8 atoms, 7 bands): 10 s (75 irreducible k-points) and 12 s (180 irreducible k-points) on 4 vCPUs (AMD EPYC).", "Together these used 6.2 vCPU-minutes."]}}